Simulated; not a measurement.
{"formula": "CsCO2N5", "space_group": "C2/c", "property": "elastic stiffness", "method": {"name": "r²SCAN, from the stresses under strains of about 1% with the atoms relaxed, at 0 K", "program": "dft", "known_error": "In our tests of r²SCAN on semiconductors and insulators without moments, the bulk modulus was typically 6% from the measured one (167 crystals), and the shear modulus 4%, mostly too high (57)."}, "notes": ["The constants are the independent ones, in Voigt's notation, with x along a and y in the plane of a and b.", "The first three moduli are a polycrystal's, as Hill's means of Reuss's and Voigt's bounds, and they give the sound speeds and the Debye temperature. The hydrostatic bulk modulus is a single crystal's, in the limit of zero pressure. The minimum conductivity is Cahill's estimate of what vibrations alone would carry in the same solid fully disordered, at high temperature, and isn't the crystal's.", "An elastically stable crystal can still have unstable vibrations.", "The remaining notes are on the crystal's structure and ground state.", "The gap in r²SCAN is typically 20 to 30% too narrow, by our tests."], "caution": "Some of these results are doubtful; see the notes after them.", "values": {"bulk_modulus_GPa": 15.2, "shear_modulus_GPa": 6.4, "young_modulus_GPa": 16.7, "poisson_ratio": 0.32, "elastically_stable": true, "elastic_constants_GPa": {"C11": 21.8, "C12": 14.5, "C13": 11.3, "C22": 23.2, "C23": 7.9, "C33": 24.8, "C44": 6.3, "C55": 7.9, "C66": 12.5, "C15": -1.7, "C25": 4.7, "C35": -2.3, "C46": 4.1}, "density_g_per_cm3": 2.9, "hydrostatic_bulk_modulus_GPa": 15.2, "bulk_modulus_bounds_GPa": [15.2, 15.2], "shear_modulus_bounds_GPa": [5.0, 7.7], "universal_anisotropy_index": 2.8, "bulk_over_shear_modulus": 2.39, "young_moduli_along_x_y_z_GPa": [8.9, 9.1, 18.5], "linear_compressibilities_along_x_y_z_per_TPa": [15.3, 26.2, 24.5], "longitudinal_sound_speed_km_per_s": 2.86, "transverse_sound_speed_km_per_s": 1.48, "mean_sound_speed_km_per_s": 1.66, "debye_temperature_K": 197, "minimum_lattice_thermal_conductivity_W_per_m_K": 0.52}, "structure": {"cell": {"a": 16.128, "b": 4.892, "c": 14.894, "beta": 105.41}, "sites": [["Cs", "8f", 0.1164, 0.0553, 0.3916], ["C", "8f", 0.1352, 0.3239, 0.1341], ["O", "8f", 0.1946, 0.0403, 0.7231], ["O", "8f", 0.245, 0.072, 0.107], ["N", "8f", 0.0355, 0.4104, 0.6388], ["N", "8f", 0.0691, 0.3326, 0.57], ["N", "8f", 0.0767, 0.3715, 0.1807], ["N", "8f", 0.1326, 0.501, 0.0655], ["N", "8f", 0.1953, 0.1044, 0.1564]], "relaxed_in": "r²SCAN", "starting_structure": "a measured one from the Crystallography Open Database"}, "ground_state": {"method": "r²SCAN", "program": "dft", "energy_above_hull_meV_per_atom": 614, "magnetic_order": "none"}, "notes_on_the_results": {"notes": ["The crystal is so anisotropic that its polycrystal's shear modulus, and what follows from that, is only a rough guide."]}, "run_times": {"this_property": ["r²SCAN relaxation in a fixed cell for the elastic constants, 2 runs (36 atoms, 36 k-points): 4 s (5 steps) and 5 s (8 steps) on one H100 GPU.", "r²SCAN relaxation in a fixed cell for the elastic constants, 7 runs (36 atoms, 36 k-points): from 71 s (7 steps) to 3.5 min (8 steps) on 4 vCPUs, summing to 17 min.", "Together these used 70 vCPU-minutes and 9 s of an H100."]}}